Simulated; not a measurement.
{"molecule": "TaH2", "what": "How tantalum dihydride ionises, takes up an electron and breaks into ions, in the gas", "formula": "H2Ta", "about": "Each species is calculated as one molecule in vacuum, in its lowest form found. Molecules are chosen to fill series, and some have never been made.", "series": ["The ions of MH2, in the gas", "The ions of TaHX, in the gas", "The ions of TaX2, in the gas", "The ions of TaHₙ, in the gas", "The ions of TaH2Fₙ, in the gas", "The ions of TaH₂₋ₙFₙ, in the gas", "The ions of TaH2Clₙ, in the gas", "The ions of TaH₂₋ₙClₙ, in the gas", "Ions by the loss of H from MH2, in the gas", "Ions by the loss of H from TaHX, in the gas", "Ions by the loss of X from TaHX, in the gas", "Ions by the loss of X from TaX2, in the gas", "Ions by the loss of H from TaHₙ, in the gas", "Ions by the loss of H from TaH2Fₙ, in the gas", "Ions by the loss of H from TaH2Clₙ, in the gas"], "method": {"program": "PySCF 2.15.1, with density fitting. Our own code converges most of its orbitals, by direct minimisation, moves the atoms, and does some of its sums in a faster order.", "structures": "Relaxed in ωB97X-D3(BJ) and def2-TZVP (def2-SVP on C and H past 12 atoms), with core potentials beyond Kr, and with diffuse s and p functions for an anion. Differences of its forces gave the harmonic vibrations. Hirshfeld's charges and spins rest on spherical, spin-restricted Hartree–Fock atoms in their ground configurations, with fractional fillings.", "search": "A neutral's shapes, conformers and spins were searched with the learned potential OrbMol-v2, and then with DFT. Each ion was relaxed in its likely spins, first in def2-SVP, from the neutral's structure, from forms that the potential proposed and, with up to 8 atoms, from stretched and bent ones. It's the lowest form that any start reached, even if its bonds changed. Other isomers weren't searched for, and may lie lower.", "energies": "Differences of single points on those structures, with all electrons and scalar relativity (X2C), in x2c-TZVPPall with diffuse s, p and d functions (on H, x2c-TZVPall with a diffuse s). Each electronic state is the lowest found in ωB97X-D3(BJ), and the other methods start from it. Open shells are unrestricted, and so is a singlet where that was found to lower it. The main method is ωB97M-V, whose VV10 term is added after convergence, and B2GP-PLYP is a double hybrid. Each species has the spin that is lowest in ωB97M-V, unless all three other functionals put another lower. PBE0, and r²SCAN more so, tend to spread a hole or an extra electron too widely, which makes such ions too stable. An anion counts only if it holds its electron, in ωB97M-V and at its own structure, since the energy of one that doesn't depends on the basis.", "CCSD(T)": "On BHandHLYP's determinant of the same state, in x2c-QZVPPall with diffuse s to f functions (on H, x2c-TZVPPall with diffuse s and p). The empty orbitals are cut to the natural ones with fillings over about 10⁻⁴, and MP2 adds the rest. The valence is correlated, with the outer core of groups 1 to 12 and the filled d shell of groups 13 and 14. It isn't extrapolated to a complete basis.", "shared_terms": "Every method's value includes the same spin–orbit shift, from two-component X2C with Boettger's screening, in a split-valence basis, with 30% exact and 70% non-collinear Slater exchange, whose spin part is scaled where a transition metal's spin would otherwise change. In tests that scaling itself lowered a state by up to 0.14 eV (2% of an ionisation energy), and which states had it isn't recorded. The shift can also miss much of a degenerate level's lowering, which matters most in small radicals of heavy metals. Adiabatic values and thresholds are for 0 K, with the same unscaled zero-point energies. Vertical ones have none. An affinity is positive where the anion lies below the neutral.", "neutrals_whose_search_was_refined_in_PBE0-D3(BJ)_in_dft": ["TaH2", "TaH"]}, "checks_against_measurements": ["On 24 measured vertical ionisation energies of transition metals' compounds (d⁰ and d¹⁰ halides and oxides, metallocenes and two carbonyls), ωB97M-V is off by a mean of 0.22 eV (2.3%), which passes the limit of 5% that was set beforehand, as do its trends. It had no case like this one, so this counts as unchecked.", "On 23 measured adiabatic ionisation energies of transition metals' compounds (small oxides, carbonyls, Cp compounds and three monofluorides), ωB97M-V is off by a mean of 0.22 eV (2.9%), which passes the limit of 5% that was set beforehand, as do its trends. It had no case like this one, so this counts as unchecked.", "On 36 measured adiabatic electron affinities of transition metals' compounds (mostly oxides and carbonyls, with only two halides), ωB97M-V is off by a mean of 0.20 eV (9.8%), which passes the limit of 12% that was set beforehand, as do its trends. It had no case like this one, so this counts as unchecked.", "On 14 measured vertical detachment energies (two thirds of them of metal halides' closed-shell anions), ωB97M-V is off by a mean of 0.13 eV (2.7%), but that is too few to judge. It gave no value for 1 more. Its mean signed error is -2.0%, and its largest is 0.22 eV. Its differences between related molecules are 17% off, and 5 of the 5 that are clearly not zero have the right sign. The other methods' mean errors are PBE0-D3(BJ) 11.1% on 14, r²SCAN-D4 15.0% on 14, B2GP-PLYP-D3(BJ) 5.4% on 14, CCSD(T) 1.2% on 14.", "On 16 measured thresholds of dissociative ionisation (of halomethanes, three hydrides and three carbonyls), ωB97M-V is off by a mean of 0.25 eV (2.1%), which passes the limit of 3% that was set beforehand, as do its trends. It had no case like this one, so this counts as unchecked.", "Vertical affinities and the other thresholds have no check of their own."], "check_of_the_search": "120 of these molecules, of up to 25 atoms, were drawn at random and calculated again from other starts, with twice the search. Of 63 main-group ones, 59 kept their ionisation energies and adiabatic affinity within 0.05 eV (about 0.5% of an ionisation energy), and in 1 a value changed by over 0.2 eV or only one search found the ion. Of 57 with a transition metal, 54 kept their ionisation energies and adiabatic affinity within 0.05 eV (about 0.5% of an ionisation energy), and in none a value changed by over 0.2 eV or only one search found the ion.", "check_in_a_second_code": "Psi4 1.11 repeated ωB97M-V's single points for 56 small molecules drawn at random, from its own first guess and with no search for the electronic state. Of 99 adiabatic ionisation energies and affinities, 88 agree within 0.02 eV (about 0.2% of an ionisation energy, or 1% of an affinity), and 9 differ by over 0.1 eV. In 8 of those Psi4's total energies are the higher, as they would be if it stopped in a higher state. The median difference is 0.3 meV. ", "doubts": ["Some of these results are doubtful; see the notes after them."], "ionisation": {"vertical_ionisation_energy": {"eV": {"ωB97M-V": 7.46, "PBE0-D3(BJ)": 7.56, "r²SCAN-D4": 7.59, "B2GP-PLYP-D3(BJ)": 7.4, "CCSD(T)": 7.44}, "agreement": "They agree on its sign, and span 0.19 eV (3% of ωB97M-V's).", "of_which_eV": {"spin–orbit": -0.02}}, "adiabatic_ionisation_energy": {"eV": {"ωB97M-V": 7.34, "PBE0-D3(BJ)": 7.46, "r²SCAN-D4": 7.48, "B2GP-PLYP-D3(BJ)": 7.3, "CCSD(T)": 7.35}, "agreement": "They agree on its sign, and span 0.18 eV (2% of ωB97M-V's).", "of_which_eV": {"zero-point": 0.03, "spin–orbit": -0.01}}, "the_ion's_relaxation_from_the_neutral's_structure_in_ωB97M-V_eV": -0.16, "the_orbital_that_is_emptied_in_ωB97M-V": {"percent_on": {"Ta 5d": 94}, "rms_radius_Å": 1.3, "without_that_electron_it_is_a": "triplet"}}, "attachment": {"vertical_electron_affinity": {"eV": {"ωB97M-V": 0.82, "PBE0-D3(BJ)": 0.74, "r²SCAN-D4": 0.84, "B2GP-PLYP-D3(BJ)": 0.74, "CCSD(T)": 0.98}, "agreement": "They agree on its sign, and span 0.24 eV (29% of ωB97M-V's).", "of_which_eV": {"spin–orbit": 0.13}}, "adiabatic_electron_affinity": {"eV": {"ωB97M-V": 0.91, "PBE0-D3(BJ)": 0.79, "r²SCAN-D4": 0.77, "B2GP-PLYP-D3(BJ)": 0.82, "CCSD(T)": 1.06}, "agreement": "They agree on its sign, and span 0.29 eV (32% of ωB97M-V's).", "of_which_eV": {"zero-point": 0.04, "spin–orbit": 0.16}}, "anion's_vertical_detachment_energy": {"eV": {"ωB97M-V": 0.95, "PBE0-D3(BJ)": 0.83, "r²SCAN-D4": 0.82, "B2GP-PLYP-D3(BJ)": 0.84, "CCSD(T)": 1.06}, "agreement": "They agree on its sign, and span 0.24 eV (25% of ωB97M-V's).", "of_which_eV": {"spin–orbit": 0.17}}, "the_ion's_relaxation_from_the_neutral's_structure_in_ωB97M-V_eV": -0.02, "the_extra_electron's_orbital_in_the_relaxed_anion_in_ωB97M-V": {"percent_on": {"Ta 6s": 48, "Ta 5d": 35, "beyond the free atoms' filled and partly filled shells": 13}, "rms_radius_Å": 2.2, "without_that_electron_it_is_a": "quartet"}}, "breaking": {"a_threshold_is": "The least energy that an electron has to bring, for two parts at rest in their lowest forms. An ion can appear later than that, since no barrier or rate of breaking is calculated, and attachment happens only at the molecule's resonances, which aren't calculated either. A negative threshold means that the step gives out energy. To break a bond into neutrals or an ion pair, an electron usually has to excite the molecule first, which can take several eV more than the energy given. Only the breaks that are listed were calculated, and another, such as one within a ligand or the loss of H2 or HX, may need less.", "breaks": [{"parts": [{"species": "TaH", "name": "tantalum monohydride", "spins": {"TaH": "triplet", "TaH⁺": "quartet", "TaH⁻": "quartet"}, "in_ωB97M-V_eV": {"adiabatic ionisation energy": 7.33, "adiabatic electron affinity": 0.7}}, {"species": "H", "name": "hydrogen atom", "spins": {"H": "doublet", "H⁺": "singlet", "H⁻": "singlet"}, "in_ωB97M-V_eV": {"adiabatic ionisation energy": 13.45, "adiabatic electron affinity": 0.76}}], "thresholds": [{"bond dissociation energy at 0 K": "TaH2 → TaH + H", "eV": {"ωB97M-V": 2.72, "PBE0-D3(BJ)": 2.96, "r²SCAN-D4": 2.91, "B2GP-PLYP-D3(BJ)": 2.7, "CCSD(T)": 2.69}, "agreement": "They agree on its sign, and span 0.27 eV (10% of ωB97M-V's).", "of_which_eV": {"zero-point": -0.14, "spin–orbit": -0.26}}, {"dissociative ionisation": "e⁻ + TaH2 → TaH⁺ + H + 2 e⁻", "eV": {"ωB97M-V": 10.05, "PBE0-D3(BJ)": 10.05, "r²SCAN-D4": 10.12, "B2GP-PLYP-D3(BJ)": 9.92, "CCSD(T)": 10.01}, "agreement": "They agree on its sign, and span 0.20 eV (2% of ωB97M-V's).", "of_which_eV": {"zero-point": -0.14, "spin–orbit": -0.1}, "dissociation_energy_of_TaH2⁺_into_these_in_ωB97M-V_eV": 2.71}, {"dissociative ionisation": "e⁻ + TaH2 → TaH + H⁺ + 2 e⁻", "eV": {"ωB97M-V": 16.17, "PBE0-D3(BJ)": 16.59, "r²SCAN-D4": 16.51, "B2GP-PLYP-D3(BJ)": 16.27, "CCSD(T)": 16.29}, "agreement": "They agree on its sign, and span 0.42 eV (3% of ωB97M-V's).", "of_which_eV": {"zero-point": -0.14, "spin–orbit": -0.26}, "dissociation_energy_of_TaH2⁺_into_these_in_ωB97M-V_eV": 8.83}, {"dissociative attachment": "e⁻ + TaH2 → TaH⁻ + H", "eV": {"ωB97M-V": 2.02, "PBE0-D3(BJ)": 2.07, "r²SCAN-D4": 2.14, "B2GP-PLYP-D3(BJ)": 2.05, "CCSD(T)": 1.89}, "agreement": "They agree on its sign, and span 0.25 eV (12% of ωB97M-V's).", "of_which_eV": {"zero-point": -0.17, "spin–orbit": -0.17}, "dissociation_energy_of_TaH2⁻_into_these_in_ωB97M-V_eV": 2.94}, {"dissociative attachment": "e⁻ + TaH2 → TaH + H⁻", "eV": {"ωB97M-V": 1.96, "PBE0-D3(BJ)": 2.37, "r²SCAN-D4": 2.23, "B2GP-PLYP-D3(BJ)": 2.19, "CCSD(T)": 1.97}, "agreement": "They agree on its sign, and span 0.41 eV (21% of ωB97M-V's).", "of_which_eV": {"zero-point": -0.14, "spin–orbit": -0.26}, "dissociation_energy_of_TaH2⁻_into_these_in_ωB97M-V_eV": 2.87}, {"ion pair": "e⁻ + TaH2 → TaH⁺ + H⁻ + e⁻", "eV": {"ωB97M-V": 9.29, "PBE0-D3(BJ)": 9.47, "r²SCAN-D4": 9.44, "B2GP-PLYP-D3(BJ)": 9.41, "CCSD(T)": 9.29}, "agreement": "They agree on its sign, and span 0.18 eV (2% of ωB97M-V's).", "of_which_eV": {"zero-point": -0.14, "spin–orbit": -0.1}}]}], "notes": ["In ωB97M-V the lowest dissociative ionisation here is e⁻ + TaH2 → TaH⁺ + H + 2 e⁻, at 10.05 eV. It's the lowest in the other methods too.", "In ωB97M-V the lowest dissociative attachment here is e⁻ + TaH2 → TaH + H⁻, at 1.96 eV. Another is lower in PBE0-D3(BJ), r²SCAN-D4, B2GP-PLYP-D3(BJ) and CCSD(T)."]}, "structures": [{"species": "TaH2", "spin": "quartet", "⟨S²⟩_in_ωB97M-V": 3.76, "spins_relaxed": ["doublet", "quartet"], "electronic_energies_of_other_low_spins_over_this_one_eV": {"doublet": {"ωB97M-V": 0.12, "PBE0-D3(BJ)": 0.28, "r²SCAN-D4": 0.18, "B2GP-PLYP-D3(BJ)": 0.16, "note": "This is a mixture of spins (⟨S²⟩ is 1.19 in ωB97M-V), so the pure doublet's gap may differ much."}}, "in_ωB97X-D3(BJ)": {"parts": [{"part": "Ta", "count": 1, "Hirshfeld_charge_e": 0.34, "Hirshfeld_spin": 2.94}, {"part": "H", "count": 2, "distances_Å": {"Ta–H": 1.801}, "Hirshfeld_charge_e": -0.16, "Hirshfeld_spin": 0.02}], "angles_degrees": {"H–Ta–H": [122]}, "zero_point_energy_eV": 0.258, "harmonic_wavenumbers_cm⁻¹": "596 1773 1797", "atoms_Å": "Ta 0.000 0.000 0.000; H 1.662 0.695 0.011; H -1.344 0.741 -0.930"}}, {"species": "TaH2⁺", "spin": "triplet", "⟨S²⟩_in_ωB97M-V": 2.0, "spins_relaxed": ["singlet", "triplet", "quintet"], "electronic_energies_of_other_low_spins_over_this_one_eV": {"singlet": {"ωB97M-V": 0.19, "PBE0-D3(BJ)": 0.23, "r²SCAN-D4": 0.2, "B2GP-PLYP-D3(BJ)": 0.21, "note": "This is a mixture of spins (⟨S²⟩ is 0.97 in ωB97M-V), so the pure singlet's gap may differ much. It's probably about twice as large."}}, "starts_relaxed": {"by the learned potential": 54, "by DFT": 17}, "in_ωB97X-D3(BJ)": {"parts": [{"part": "Ta", "count": 1, "Hirshfeld_charge_e": 1.1, "Hirshfeld_spin": 1.99}, {"part": "H", "count": 2, "distances_Å": {"Ta–H": 1.731}, "Hirshfeld_charge_e": -0.05, "Hirshfeld_spin": 0.01}], "angles_degrees": {"H–Ta–H": [108]}, "zero_point_energy_eV": 0.291, "harmonic_wavenumbers_cm⁻¹": "675 2005 2018", "atoms_Å": "Ta 0.000 0.000 0.000; H -0.154 0.594 -1.618; H -0.631 -1.611 0.055"}}, {"species": "TaH2⁻", "spin": "triplet", "⟨S²⟩_in_ωB97M-V": 2.06, "spins_relaxed": ["singlet", "triplet", "quintet"], "electronic_energies_of_other_low_spins_over_this_one_eV": {"quintet": {"ωB97M-V": 0.11, "PBE0-D3(BJ)": -0.15, "r²SCAN-D4": -0.2, "B2GP-PLYP-D3(BJ)": 0.08}, "singlet": {"ωB97M-V": 0.3, "PBE0-D3(BJ)": 0.34, "r²SCAN-D4": 0.09, "B2GP-PLYP-D3(BJ)": 0.22, "note": "This is a mixture of spins (⟨S²⟩ is 0.98 in ωB97M-V), so the pure singlet's gap may differ much. It's probably about twice as large."}}, "starts_relaxed": {"by the learned potential": 40, "by DFT": 20}, "in_ωB97X-D3(BJ)": {"parts": [{"part": "Ta", "count": 1, "Hirshfeld_charge_e": -0.49, "Hirshfeld_spin": 1.94}, {"part": "H", "count": 2, "distances_Å": {"Ta–H": 1.843}, "Hirshfeld_charge_e": -0.26, "Hirshfeld_spin": 0.03}], "angles_degrees": {"H–Ta–H": [131]}, "zero_point_energy_eV": 0.22, "harmonic_wavenumbers_cm⁻¹": "467 1490 1595", "atoms_Å": "Ta 0.000 0.000 0.000; H -0.853 -0.559 1.536; H -0.550 0.011 -1.759"}}], "notes_on_the_results": {"doubts": ["The doublet of TaH2 lies too close to its quartet to be sure of its spin.", "The methods disagree on the spin of TaH2⁻: the quintet is lower in PBE0-D3(BJ) and r²SCAN-D4, by up to 0.20 eV. The relaxed TaH2⁻ is taken as the triplet in every method.", "In the reference determinant of B2GP-PLYP-D3(BJ), TaH2⁻ is a mixture of spins (⟨S²⟩ is 2.36, against 2.00 for a pure triplet), which makes B2GP-PLYP-D3(BJ) less sure.", "The methods disagree on the spin of TaH: the quintet is lower in PBE0-D3(BJ) and r²SCAN-D4, by up to 0.21 eV. The relaxed TaH is taken as the triplet in every method.", "In the reference determinant of CCSD(T), TaH2⁻ at the neutral's structure is a mixture of spins (⟨S²⟩ is 2.20, against 2.00 for a pure triplet), which makes CCSD(T) and B2GP-PLYP-D3(BJ) less sure.", "The lowest state of TaH2⁻ at the neutral's structure differs from the neutral's by more than one electron's orbital, so a spectrum's first strong band may be another's.", "The lowest state of TaH2 at the anion's structure differs from the anion's by more than one electron's orbital, so a spectrum's first strong band may be another's.", "In r²SCAN-D4 the vertical affinity is above the adiabatic one, by up to 0.13 eV in electronic energy, which a method's own lowest structures and states couldn't give. These are single points on ωB97X-D3(BJ)'s, so at least one of the two values is poor there."]}, "run_times": ["ωB97X-D3(BJ) relaxations of a neutral species, with its vibrations, and its single points in four functionals and with spin–orbit coupling, and its ions at that structure, its Hartree–Fock orbitals and its dipole in small fields, in PySCF, 3 runs (1 to 3 atoms): 6 to 459 s each on 4 vCPUs (AMD EPYC).", "CCSD(T) in a quadruple-zeta basis, in PySCF, 9 runs (1 to 3 atoms): 4 to 112 s each on 4 vCPUs (AMD EPYC).", "search over the ions' shapes, conformers and spins, with the learned potential OrbMol-v2 (3 atoms): 22 s on 4 vCPUs (AMD EPYC).", "ωB97X-D3(BJ) relaxations of a cation, with its vibrations, and its single points in four functionals and with spin–orbit coupling, in PySCF, 3 runs (1 to 3 atoms): 4 to 230 s each on 4 vCPUs (AMD EPYC).", "ωB97X-D3(BJ) relaxations of an anion, with its vibrations, and its single points in four functionals and with spin–orbit coupling, in PySCF, 3 runs (1 to 3 atoms): 4 to 438 s each on 4 vCPUs (AMD EPYC)."]}